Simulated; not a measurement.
{"title": "A matched pair for the selective deposition of HfO₂: HfCp(NMe₂)₃, with thiophene as the inhibitor, on Cu(111) and on HfO₂", "precursor": "HfCp(NMe₂)₃ [(cyclopentadienyl)tris(dimethylamido)hafnium]", "inhibitor": "thiophene", "co-reactant": "H₂O [water]", "series": ["Selective deposition: HfCp(NMe₂)₃ [(cyclopentadienyl)tris(dimethylamido)hafnium], after each inhibitor, on two surfaces. The first is bare Cu(111), and the second is amorphous HfO₂ with 6.7 OH per nm²"], "method": "Plane-wave PAW DFT, on periodic slabs. Learned potentials quenched any glass and proposed the poses and paths, and r²SCAN+rVV10 refined the lowest, so it gives the structures, bond lengths and charges. The other functionals' energies are single points on those structures, with hybrids only where the slab has a gap. A lower pose or path may exist, and only a few sorts of first reaction were searched. On a layer those were up to three sorts at what is left of the surface, and one attack on the inhibitor.", "known_errors": "Such calculations failed our test of whether they predict a measured selectivity. A kinetic rule, which we fixed beforehand, turned their energies into a call of growth on one surface, on the other, or with no selectivity. It was right for 22 of 50 published cases (44%), where always saying “no selectivity” is right for 25. Of the 25 selective cases it got 6 and had 3 backwards, and it called 9 of the other 25 selective. Where all the functionals agreed it was right for 19 of 38. On 24 further cases it got 11, as does that same guess. This tests the slabs, the energies and that rule together, and says nothing of any one energy's accuracy. The simpler comparisons of rates that are given here weren't tested themselves, and neither they nor the methods' agreement should be read as a forecast of whether or where a film grows. Each surface is one small, ideal patch, which is taken to stay as it is. A rate is that of the most reactive site that was found, however scarce, so a face with few such sites can seem as reactive as one with many. Steps, grain boundaries, dirt, later reactions, the precursor's decomposition in the gas and the growth of nuclei are left out, so a ratio of first steps' rates isn't a film's selectivity. This method's transition states missed our check against measurements: r²SCAN+rVV10 put 18 of 19, mostly of small molecules on silicon and metals, lower against the gas than experiments do, and was off by 0.38 eV on average (76% of their mean size, or 3.7 decades in a rate at 250 °C), and rev-vdW-DF2 by 0.30 eV (59%). A second check judged r²SCAN+rVV10's mean errors by pass marks that we fixed beforehand. Its measurements are mostly of small molecules, and its desorptions mostly of weakly bound ones, near 200 K. The 55 free-energy barriers to desorption from metals were 22% off, mostly too high, which passes, but is no better than guessing one value for all (rev-vdW-DF2 was 30% off, mostly too low, and misses). Without Au and Ag r²SCAN+rVV10's error is 32%, which would miss. The 31 on bare oxides and graphite were 18% off, which passes (rev-vdW-DF2 was 29% off, and misses). The 20 prefactors of desorption were 1.5 decades off, mostly too high, which only just passes, but is no better than guessing one value for all. The 16 free-energy barriers to a first reaction on metals were 26% off, mostly too low, which misses (rev-vdW-DF2 was 26% off, mostly too low, and misses). The 14 free-energy barriers to a layer's decomposition on metals were 51% off, mostly too high, which misses, and is no better than guessing one value for all (rev-vdW-DF2 was 50% off, and misses). The worst was four times too high, in a perfect layer that left its fragments no free site, and 3 more layers gave no value. The 10 chances that a precursor reacts at a collision were 4.2 decades off, too high in 8, which misses, and is no better than guessing one value for all (rev-vdW-DF2 was 4.0 decades off, too high in 8, and misses). About half of those references are our estimates from the dose that saturates a face, whereas the calculation is for its best site. The 12 chances that H₂ or CH₄ reacts at a collision with a metal were 1.6 decades off, too high in 12, which passes (rev-vdW-DF2 was 1.0 decades off, too high in 10, and passes). The 43 full layers' densities were 27% off, which misses. On metals the outcome was right for 42 of 43 molecules that react on heating, and 18 of 27 that leave whole, which misses. Another 5 of its slowest cases hadn't ended. No rate was checked for a precursor of Mo, Ru or Hf, on a native oxide, or for any precursor on a layer.", "definitions": "Energies are electronic ones, in eV, with no zero-point term. A binding energy, a top and a reaction energy count from the surface and the molecule apart, and are negative where they lie lower. A reaction's top is its highest saddle, or what stands in for one, and its products may lie higher still. Its barrier is that top above the whole molecule's bound state, as it's given. No barrier was searched between that state and the gas or a path's start, so the desorption barrier is taken as the binding's size. A reaction's values are those of the site where its path was followed, and its product may lie lower at another. A table of the fastest reaction's rates takes each method's own fastest at each temperature. But on a layer each reaction's way in from the gas was followed too, and gives the top where it's the harder step. A layer's loss counts from the intact layer, with any co-reactant apart. It's that of one of the better-held molecules, so a weaker one may go sooner, and the last ones later. A method that has no value for it is given r²SCAN+rVV10's in the fates. Those and the uptakes are a freshly dosed layer's, before any co-reactant. A star marks what is bound to the surface, and ·H a molecule or ligand that has taken up a hydrogen.", "rates": {"about": "Rates are by transition-state theory, from each named method's energies on r²SCAN+rVV10's structures, with a value for each temperature. The spread is the range of the methods' logarithms. rev-vdW-DF2 and optB88-vdW are close kin, so their agreement shows little. Gases are ideal, with their translation, rigid rotation, symmetry number and spin. Calculated vibrations are r²SCAN+rVV10's harmonic ones, of the whole molecule and of the surface's light atoms that it engages. A small imaginary one counts as real, and any under 50 cm⁻¹ is raised to that. Estimated vibrations come from a rule of ours, which turns a gas's rigid motions into soft vibrations and is fitted to calculated ones, so their prefactors are only typical ones. On 919 calculated states, most of them outside that fit, it misses the free energy's thermal part by 12% on average (about 13-fold in a rate at 280 °C), and by far more with bulky ligands, so it's shifted to match a like calculated state where there is one. For a bulky precursor that is bonded or reacting on an insulator's layer, that shift instead comes from fits of ours to how tightly its structure is held, made on about 4,000 calculated states. With each face left out in turn, they miss those states' thermal part by 5% on average (about threefold in a rate at 250 °C). They're less sure in the most crowded states, and at a top that is no saddle. On a conductor's layer the same fits are used, and are less sure, since they were made on insulators. They're corrected there by half of their mean miss on the clean face, for that precursor or else for others. Every site is taken to cover 0.2 nm², to match the calculated one, to ignore its neighbours and to trap each molecule that strikes it while it's empty. Desorption follows from that by detailed balance. “At once” marks a constant over kT/h, about 10¹³ s⁻¹, where this theory fails and no spread is given. A reaction's rate is how fast an unreacted site is converted for good, if that were its only reaction. A product can fall back until its by-product leaves, or until a further step uses it up, which is assumed to take a second. Only the time that a site spends unreacted is counted, so a rate can exceed that step's. A layer's group that leaves as a molecule counts as lost only once it's in the gas. An H atom that splits off an arriving molecule on a metal is assumed not to return. The rate includes the wait for a molecule, so it can't exceed the collisions, and methods that all reach that limit may still differ on the barrier. Tunnelling, other conformers and a weakly bound molecule's free gliding are left out, so the spread isn't the whole error. These are single steps on an ideal face, and not rates of growth.", "celsius": [150, 250, 350], "pressures_Pa": {"precursor": 10, "inhibitor": 100, "co-reactant": 100}}, "surfaces": {"Cu(111)": {"is": "bare Cu(111)", "work_function_eV": {"r²SCAN+rVV10": 4.93}}, "HfO₂": {"is": "amorphous HfO₂ with 6.7 OH per nm²", "note": "This is one patch of 1.2 nm² of one glass, whose sites differ from each other and from other patches'.", "slab's_band_edges_from_the_vacuum_eV": {"r²SCAN+rVV10": {"highest_filled": -5.69, "lowest_empty": -1.4}, "HSE06-D3(BJ)": {"highest_filled": -6.39, "lowest_empty": -1.07}}}}, "precursor_on_the_clean_surfaces": {"Cu(111)": {"cell": "0.88 nm², 64 atoms before the gas, 4×4 k-points and 510 eV", "doubts": ["Some of these results are doubtful; see the notes after them."], "whole_molecule": {"held_by": "3 bonds between its N and the face's Cu and 3 bonds between its Hf and the face's Cu", "shortest_distances_Å": {"its N to the face's Cu": 2.24, "its Hf to the face's Cu": 3.09}, "its_most_stretched_bond": "Hf–N, by 4%", "bader_charge_of_the_bound_molecule_e": 0.0, "binding_energy_eV": {"r²SCAN+rVV10": -1.37, "rev-vdW-DF2": -0.8, "optB88-vdW": -1.01, "spread": "0.57 eV (42%)"}, "vibrations": "calculated", "desorption": {"log10_prefactor_per_second_at_250_C": 21.4, "log10_rate_constant_per_second": {"r²SCAN+rVV10": [5.9, 8.9, 10.8], "rev-vdW-DF2": [12.6, "at once", "at once"], "optB88-vdW": [10.1, 12.3, "at once"], "spread": [6.7, null, null]}}}, "fastest_reaction_by_r²SCAN+rVV10_at_250_C": {"equation": "HfCp(NMe₂)₃ → C₁₁H₂₂HfN₃* + H*, by C–H scission", "doubts": ["Some of these results are doubtful; see the notes after them."], "sort": "scission of one of its C–H bonds", "lengths_at_its_top_Å": {"C–H, parting": 1.83}, "bader_charge_of_the_gas's_atoms_at_its_end_e": 0.03, "barrier_eV": {"r²SCAN+rVV10": 0.72, "rev-vdW-DF2": 0.46, "optB88-vdW": 0.47, "spread": "0.26 eV (36%)"}, "reaction_energy_eV": {"r²SCAN+rVV10": -0.87, "rev-vdW-DF2": -0.5, "optB88-vdW": -0.7, "spread": "0.37 eV (43%)"}, "vibrations": "calculated", "log10_prefactor_per_second_at_250_C": 15.0, "notes_on_the_results": {"doubts": ["By r²SCAN+rVV10 at 250 °C its H could return within a second, so its rate holds only if that H is carried off."]}}, "other_reactions": [{"equation": "HfCp(NMe₂)₃ → Hf(C₅H₅)(NMe₂)₂* + NMe₂*", "doubts": ["Some of these results are doubtful; see the notes after them."], "r²SCAN+rVV10": {"reaction_energy_eV": -1.3}, "notes_on_the_results": {"doubts": ["At 250 °C its product mostly falls back.", "On its path the molecule comes near its periodic image, so the values include that contact."]}}, {"equation": "HfCp(NMe₂)₃ → Hf(NMe₂)₃* + C₅H₅*", "doubts": ["Some of these results are doubtful; see the notes after them."], "r²SCAN+rVV10": {"reaction_energy_eV": -1.75}, "notes_on_the_results": {"doubts": ["Another proposed path, which might be lower, came to nothing in DFT.", "On its path the molecule comes near its periodic image, so the values include that contact.", "Its reaction energy is that of a lower form of the product, to which no way was calculated."]}}], "notes_on_the_results": {"doubts": ["The bound molecule comes within 2.3 Å of its periodic image, so its energy includes that contact."]}}, "HfO₂": {"cell": "1.19 nm², 105 atoms before the gas, 1×1 k-points and 540 eV", "doubts": ["Some of these results are doubtful; see the notes after them."], "whole_molecule": {"held_by": "1 bond between its Hf and the face's O, 1 bond between its N and the face's Hf and 1 hydrogen bond between its N and the face's H", "shortest_distances_Å": {"its Hf to the face's O": 2.12, "its N to the face's Hf": 2.43, "its N to the face's H": 1.7}, "its_most_stretched_bond": "Hf–N, by 14%", "bader_charge_of_the_bound_molecule_e": 0.07, "binding_energy_eV": {"r²SCAN+rVV10": -1.75, "rev-vdW-DF2": -1.42, "optB88-vdW": -1.76, "HSE06-D3(BJ)": -1.78, "ωB97M-V": -1.88, "spread": "0.46 eV (26%)"}, "vibrations": "calculated"}, "fastest_reaction_by_r²SCAN+rVV10_at_250_C": {"equation": "O–H* + HfCp(NMe₂)₃ → O–Hf(C₅H₅)(NMe₂)₂* + HNMe₂", "doubts": ["Some of these results are doubtful; see the notes after them."], "sort": "exchange of its NMe₂ with the face's O–H", "lengths_at_its_top_Å": {"O–H, parting": 1.12, "H–N, forming": 1.45, "Hf–O, forming": 2.11}, "barrier_eV": {"r²SCAN+rVV10": 0.02, "rev-vdW-DF2": 0.02, "optB88-vdW": 0.02, "HSE06-D3(BJ)": 0.04, "ωB97M-V": 0.07, "spread": "0.05 eV"}, "reaction_energy_with_the_by_product_in_the_gas_eV": {"r²SCAN+rVV10": -1.68, "rev-vdW-DF2": -1.4, "optB88-vdW": -1.63, "HSE06-D3(BJ)": -1.87, "ωB97M-V": -1.83, "spread": "0.47 eV (28%)"}, "the_same_with_the_product_settled_to_a_lower_form_which_the_rates_do_not_use_eV": {"r²SCAN+rVV10": -1.89, "rev-vdW-DF2": -1.62, "optB88-vdW": -1.85, "HSE06-D3(BJ)": -2.09, "ωB97M-V": -2.02, "spread": "0.47 eV (25%)"}, "desorption_barrier_of_the_by_product_eV": {"r²SCAN+rVV10": 0.79, "rev-vdW-DF2": 0.63, "optB88-vdW": 0.79, "HSE06-D3(BJ)": 0.6, "ωB97M-V": 0.87, "spread": "0.27 eV (34%)"}, "vibrations": "calculated", "log10_prefactor_per_second_at_250_C": 12.5, "notes_on_the_results": {"doubts": ["Another proposed path, which might be lower, came to nothing in DFT."]}}, "other_reactions": [{"equation": "HfCp(NMe₂)₃ → Hf(C₅H₅)(NMe₂)₂* + NMe₂*", "doubts": ["Some of these results are doubtful; see the notes after them."], "r²SCAN+rVV10": {"reaction_energy_eV": -1.46}, "notes_on_the_results": {"doubts": ["No barrier was found.", "At 250 °C its product mostly falls back.", "Its path starts from a shallow minimum 1.08 eV above the bound molecule in r²SCAN+rVV10, so a molecule that has settled needs at least that much.", "On its path the molecule comes near its periodic image, so the values include that contact.", "Its reaction energy is that of a lower form of the product, to which no way was calculated."]}}, {"equation": "O–H* + HfCp(NMe₂)₃ → O–Hf(NMe₂)₃* + CpH", "doubts": ["Some of these results are doubtful; see the notes after them."], "r²SCAN+rVV10": {"reaction_energy_with_the_by_product_in_the_gas_eV": -0.36, "the_same_with_the_product_settled_to_a_lower_form_which_the_rates_do_not_use_eV": -1.19}, "notes_on_the_results": {"doubts": ["On its path the molecule comes near its periodic image, so the values include that contact."]}}], "notes_on_the_results": {"doubts": ["The face has rearranged under the bound molecule, in that 1 of its Hf–O bonds parted. The binding includes that, and no barrier to it was searched for."]}}}, "inhibitor_on_the_clean_surfaces": {"Cu(111)": {"cell": "0.88 nm², 64 atoms before the gas, 4×4 k-points and 510 eV", "whole_molecule": {"held_by": "1 bond between its S and the face's Cu", "shortest_distances_Å": {"its S to the face's Cu": 2.48}, "bader_charge_of_the_bound_molecule_e": 0.05, "binding_energy_eV": {"r²SCAN+rVV10": -0.84, "rev-vdW-DF2": -0.59, "optB88-vdW": -0.64, "spread": "0.25 eV (30%)"}, "vibrations": "calculated", "desorption": {"log10_prefactor_per_second_at_250_C": 15.8, "log10_rate_constant_per_second": {"r²SCAN+rVV10": [7.0, 8.7, 9.8], "rev-vdW-DF2": [10.0, 11.1, 11.9], "optB88-vdW": [9.4, 10.6, 11.4], "spread": [3.0, 2.4, 2.1]}}}, "fastest_reaction_by_r²SCAN+rVV10_at_250_C": {"equation": "thiophene → C₄H₃S* + H*, by C–H scission", "doubts": ["Some of these results are doubtful; see the notes after them."], "sort": "scission of one of its C–H bonds", "lengths_at_its_top_Å": {"C–H, parting": 1.62}, "bader_charge_of_the_gas's_atoms_at_its_end_e": -0.73, "barrier_eV": {"r²SCAN+rVV10": 1.25, "rev-vdW-DF2": 1.35, "optB88-vdW": 1.48, "spread": "0.23 eV (18%)"}, "top_eV": {"r²SCAN+rVV10": 0.41, "rev-vdW-DF2": 0.76, "optB88-vdW": 0.84, "spread": "0.43 eV (105%)"}, "reaction_energy_eV": {"r²SCAN+rVV10": -0.59, "rev-vdW-DF2": -0.13, "optB88-vdW": -0.09, "spread": "0.50 eV (85%)"}, "vibrations": "calculated", "log10_prefactor_per_second_at_250_C": 12.6, "notes_on_the_results": {"doubts": ["By r²SCAN+rVV10 at 250 °C its H could return within a second, so its rate holds only if that H is carried off.", "Its reaction energy is that of a lower form of the product, to which no way was calculated."]}}, "log10_rate_of_the_fastest_reaction_per_site_per_second": {"r²SCAN+rVV10": [-1.5, -1.2, -0.7], "rev-vdW-DF2": [-6.1, -4.6, -3.5], "optB88-vdW": [-7.1, -5.4, -4.2], "spread": [5.6, 4.2, 3.5]}, "other_reactions": [{"equation": "thiophene → C₄H₄S*, with its ring open", "r²SCAN+rVV10": {"reaction_energy_eV": -0.92}, "notes_on_the_results": {"doubts": ["At 250 °C its product mostly falls back."]}}]}, "HfO₂": {"cell": "1.19 nm², 105 atoms before the gas, 1×1 k-points and 540 eV", "whole_molecule": {"held_by": "no bond or hydrogen bond, going by distances", "shortest_distances_Å": {"its S to the face's Hf": 3.26}, "bader_charge_of_the_bound_molecule_e": 0.01, "binding_energy_eV": {"r²SCAN+rVV10": -0.78, "rev-vdW-DF2": -0.63, "optB88-vdW": -0.83, "HSE06-D3(BJ)": -0.97, "ωB97M-V": -0.86, "spread": "0.34 eV (44%)"}, "vibrations": "calculated", "desorption": {"log10_prefactor_per_second_at_250_C": 15.9, "log10_rate_constant_per_second": {"r²SCAN+rVV10": [7.9, 9.4, 10.4], "rev-vdW-DF2": [9.6, 10.9, 11.7], "optB88-vdW": [7.3, 9.0, 10.1], "HSE06-D3(BJ)": [5.7, 7.6, 9.0], "ωB97M-V": [6.9, 8.6, 9.8], "spread": [3.9, 3.3, 2.7]}}}, "reactions": "None was found, of the sorts that are searched."}}, "inhibitor_layers": {"Cu(111)": {"form": "a layer of C₄H₃S from thiophene, held by C–Cu and S–Cu bonds (thiophene → C₄H₃S* + ½ H₂)", "molecules_in_the_cell": 7, "molecules_per_nm2": 4.7, "height_Å": 5.0, "bonds_to_the_face": {"C–Cu": {"for_each_molecule": 2.0, "mean_Å": 2.07}, "S–Cu": {"for_each_molecule": 0.4, "mean_Å": 2.66}}, "share_of_the_face_hidden_from_above": 0.95, "widest_opening_from_above_Å": 0.8, "widest_opening_with_one_missing_Å": 2.0, "energy_of_adding_the_first_eV": {"r²SCAN+rVV10": -0.26, "rev-vdW-DF2": 0.07, "optB88-vdW": 0.07, "spread": "0.33 eV (127%)"}, "loss_by_H₂O": {"equation": "C₄H₃S* + H₂O → thiophene + OH*", "doubts": ["Some of these results are doubtful; see the notes after them."], "top_eV": {"r²SCAN+rVV10": 0.59, "rev-vdW-DF2": 0.71, "optB88-vdW": 0.67, "spread": "0.12 eV (20%)"}, "reaction_energy_with_the_by_product_in_the_gas_eV": {"r²SCAN+rVV10": -0.14, "rev-vdW-DF2": -0.09, "optB88-vdW": -0.09, "spread": "0.05 eV (36%)"}, "vibrations": "calculated", "log10_rate_per_molecule_per_second": {"r²SCAN+rVV10": [-4.7, -3.5, -2.6], "rev-vdW-DF2": [-6.1, -4.6, -3.6], "optB88-vdW": [-5.6, -4.2, -3.2], "spread": [1.4, 1.1, 1.0]}, "notes_on_the_results": {"doubts": ["A stretch of its way has no located saddle, and a higher one may lie there.", "Bonds changed as its surface was relaxed, so that may differ from its description.", "This is of H₂O's binding. The face has rearranged under the bound molecule, in that 2 of its Cu–C and 1 of its Cu–S bonds parted. The binding includes that, and no barrier to it was searched for.", "The layer is crowded, in that its weakest molecule gains 0.3 eV less than a lone one in r²SCAN+rVV10. Any one molecule's loss can relieve that, so a fast loss may only thin the layer."]}}, "notes_on_the_results": {"doubts": ["At 200 °C, with the inhibitor at 100 Pa and what it gives off at 0.1 Pa, this layer's free energy is about 1.5 eV a cell above that of the clean face, by r²SCAN+rVV10 and a lone molecule's thermal terms. So it would fill only with more of the inhibitor, or less of that gas."]}}, "HfO₂": {"no_layer": "No layer was built, since by r²SCAN+rVV10 the whole molecule leaves within a second even at 100 °C, and no reaction that was found would leave a lasting product within an hour at 1 kPa and up to 400 °C."}}, "precursor_on_a_full_layer": {"Cu(111)": {"note": "These take the layer as given, though r²SCAN+rVV10 doesn't show it to stay at 250 or 350 °C.", "cell": "1.48 nm², with 164 atoms in the slab and its layer, 2×2 k-points and a cutoff of 510 eV", "not_searched": ["The clean face's reaction HfCp(NMe₂)₃ → Hf(NMe₂)₃* + C₅H₅* wasn't searched here."], "whole_molecule": {"held_by": "no bond or hydrogen bond, going by distances", "shortest_distances_Å": {"its H to an inhibitor's H": 2.24}, "height_of_its_Hf_above_the_undisturbed_layer's_highest_heavy_atom_Å": 3.7, "bader_charge_of_the_bound_molecule_e": -0.01, "binding_energy_eV": {"r²SCAN+rVV10": -0.7, "rev-vdW-DF2": -0.55, "optB88-vdW": -0.83, "spread": "0.28 eV (40%)"}, "vibrations": "estimated", "desorption": {"log10_rate_constant_per_second": {"r²SCAN+rVV10": [12.1, "at once", "at once"], "rev-vdW-DF2": ["at once", "at once", "at once"], "optB88-vdW": [10.6, 12.2, "at once"]}}}, "fastest_reaction_by_r²SCAN+rVV10_at_250_C": {"equation": "HfCp(NMe₂)₃ → C₁₁H₂₂HfN₃* + H*, by C–H scission", "doubts": ["Some of these results are doubtful; see the notes after them."], "sort": "scission of one of its C–H bonds", "lengths_at_its_top_Å": {"C–H, parting": 1.77}, "barrier_eV": {"r²SCAN+rVV10": 2.08, "rev-vdW-DF2": 2.08, "optB88-vdW": 2.02, "spread": "0.06 eV (3%)"}, "top_eV": {"r²SCAN+rVV10": 1.38, "rev-vdW-DF2": 1.52, "optB88-vdW": 1.2, "spread": "0.32 eV (23%)"}, "reaction_energy_eV": {"r²SCAN+rVV10": 0.72, "rev-vdW-DF2": 0.84, "optB88-vdW": 0.46, "spread": "0.38 eV (53%)"}, "vibrations": "estimated", "log10_prefactor_per_second_at_250_C": 11.3, "notes_on_the_results": {"doubts": ["By r²SCAN+rVV10 at 250 °C its H could return within a second, so its rate holds only if that H is carried off.", "Its product has a HfC₁₁H₂₂N₃ with no bond to the face or the layer. Whether that would stay wasn't calculated."]}}, "log10_rate_of_the_fastest_reaction_per_site_per_second": {"r²SCAN+rVV10": [-20.0, -17.0, -14.9], "rev-vdW-DF2": [-21.8, -18.4, -16.1], "optB88-vdW": [-17.9, -15.2, -13.4], "spread": [3.9, 3.2, 2.7]}}}, "precursor_on_a_layer_with_one_molecule_missing": {"Cu(111)": {"note": "These take the layer as given, though r²SCAN+rVV10 doesn't show it to stay at 250 or 350 °C.", "cell": "1.48 nm², with 156 atoms in the slab and its layer, 2×2 k-points and a cutoff of 510 eV", "doubts": ["Some of these results are doubtful; see the notes after them."], "not_searched": ["The clean face's reaction HfCp(NMe₂)₃ → Hf(NMe₂)₃* + C₅H₅* wasn't searched here."], "whole_molecule": {"held_by": "no bond or hydrogen bond, going by distances", "shortest_distances_Å": {"its N to an inhibitor's H": 2.47}, "height_of_its_Hf_above_the_undisturbed_layer's_highest_heavy_atom_Å": 2.2, "bader_charge_of_the_bound_molecule_e": -0.02, "binding_energy_eV": {"r²SCAN+rVV10": -0.85, "rev-vdW-DF2": -0.61, "optB88-vdW": -0.91, "spread": "0.30 eV (35%)"}, "vibrations": "estimated", "desorption": {"log10_prefactor_per_second_at_250_C": 19.1, "log10_rate_constant_per_second": {"r²SCAN+rVV10": [10.3, 12.0, "at once"], "rev-vdW-DF2": ["at once", "at once", "at once"], "optB88-vdW": [9.5, 11.4, 12.6]}}}, "fastest_reaction_by_r²SCAN+rVV10_at_250_C": {"equation": "HfCp(NMe₂)₃ → C₁₁H₂₂HfN₃* + H*, by C–H scission", "doubts": ["Some of these results are doubtful; see the notes after them."], "sort": "scission of one of its C–H bonds", "lengths_at_its_top_Å": {"C–H, parting": 1.83}, "barrier_eV": {"r²SCAN+rVV10": 1.04, "rev-vdW-DF2": 0.98, "optB88-vdW": 0.95, "spread": "0.09 eV (9%)"}, "top_eV": {"r²SCAN+rVV10": 0.2, "rev-vdW-DF2": 0.37, "optB88-vdW": 0.03, "spread": "0.34 eV (170%)"}, "reaction_energy_eV": {"r²SCAN+rVV10": -0.01, "rev-vdW-DF2": 0.19, "optB88-vdW": -0.12, "spread": "0.31 eV"}, "vibrations": "estimated", "log10_prefactor_per_second_at_250_C": 11.3, "notes_on_the_results": {"doubts": ["By r²SCAN+rVV10 at 250 °C its H could return within a second, so its rate holds only if that H is carried off.", "Its product has a HfC₁₁H₂₂N₃ with no bond to the face or the layer. Whether that would stay wasn't calculated."]}}, "log10_rate_of_the_fastest_reaction_per_site_per_second": {"r²SCAN+rVV10": [-5.9, -5.5, -5.3], "rev-vdW-DF2": [-7.9, -7.2, -6.7], "optB88-vdW": [-3.9, -4.0, -4.0], "spread": [4.0, 3.2, 2.7]}, "other_reactions": [{"equation": "HfCp(NMe₂)₃ → Hf(C₅H₅)(NMe₂)₂* + NMe₂*", "doubts": ["Some of these results are doubtful; see the notes after them."], "r²SCAN+rVV10": {"reaction_energy_eV": 1.06}, "notes_on_the_results": {"doubts": ["At 250 °C its product mostly falls back.", "Its saddle wasn't followed down to the reactants and the products.", "The search moved inhibitors by up to 3.8 Å across the face, and the energies include that. No barrier to those moves was calculated, so the layer may block more than this shows.", "The search drew one of the face's own Cu atoms 2.5 Å up, and the energies include that. No barrier to that was calculated.", "The search drew one of the face's own Cu atoms 2.8 Å up in the products, and the energies include that. No barrier to that was calculated."]}}], "notes_on_the_results": {"doubts": ["The search moved inhibitors by up to 3.1 Å across the face, and the energies include that. No barrier to those moves was calculated, so the layer may block more than this shows."]}}}, "comparison": {"about": "These are calculated steps on ideal slabs, and no forecast of whether or where a film grows, even where the methods agree. A rule that we built on such steps called 22 of 50 published cases of selective deposition rightly (44%), where always saying “no selectivity” gets 25. What follows comes from the same states as the rates above. The precursor's uptake is how often an empty site gains it for at least a second. Where the bound molecule stays that long, every collision is assumed to count, less any that a calculated saddle before that state turns back. Otherwise it's the collisions times the chance of its likeliest reaction that leaves its central atom there. It has a range where a product can fall back or carry that atom off, or where the whole molecule, if it ignored its neighbours, would fill most sites but leaves within a second, as the further step that uses that state up takes a second or no time. Where r²SCAN+rVV10 has a by-product leave within that second, its calculated exit is the further step, and gives no range. By our own criterion the inhibitor stays where a lone molecule takes the layer's form within 100 s at 100 Pa, and then can't return to the gas within a second. A form that loses an H to a metal, or an acidic one to a bare metallic nitride's N or a metal's adsorbed O (whose hop to the metal is assumed), stays instead unless it's over 0.2 eV uphill in free energy, with that H adsorbed or gone as H₂ at 0.1 Pa, and always where we lack the H's energy. The layer is then taken to be complete, unless heat removes one of its molecules, or takes one over the top of a scission on a metal (other than a β hydrogen's), within a second, which may only thin it, and the precursor then has no rate. Nor has it where a form that wouldn't last crosses such a top, or loses one of two fragments other than H, sooner than it returns to the gas. Otherwise, where no form stays the surface is taken to be clean, though a few molecules may still break there, and where only another form does, whose layer wasn't calculated, the precursor has no rate. A layer is full by our own cut-off on what a further molecule gains, and a missing molecule's site is as it was before the inhibitor came. Further bonds, cross-links and reactions of a molecule's leftover ligands are left out, and only a few sorts of loss were searched. A form that has given off a by-product is assumed not to return, though on a hydroxylated oxide it might, by taking a neighbouring OH's proton.", "the_inhibitor's_fate": {"Cu(111)": {"note": "These leave out its decomposition, which has no calculated rate.", "r²SCAN+rVV10": ["stays only if its by-product can't return", "doesn't stay", "doesn't stay"], "rev-vdW-DF2": ["doesn't stay", "doesn't stay", "doesn't stay"], "optB88-vdW": ["doesn't stay", "doesn't stay", "doesn't stay"]}, "HfO₂": {"r²SCAN+rVV10": ["doesn't stay", "doesn't stay", "doesn't stay"], "rev-vdW-DF2": ["doesn't stay", "doesn't stay", "doesn't stay"], "optB88-vdW": ["doesn't stay", "doesn't stay", "doesn't stay"], "HSE06-D3(BJ)": ["doesn't stay", "doesn't stay", "doesn't stay"], "ωB97M-V": ["doesn't stay", "doesn't stay", "doesn't stay"]}}, "log10_of_the_precursor's_uptake_on_Cu(111)_over_that_on_HfO₂": {"without the inhibitor": {"r²SCAN+rVV10": [0.0, -0.1, -0.8], "rev-vdW-DF2": [-1.6, -2.5, -2.8], "optB88-vdW": [-0.1, -0.8, -1.6], "spread": [1.6, 2.4, 2.0]}}, "at_250_C": {"the inhibitor": "By r²SCAN+rVV10, on Cu(111) the inhibitor doesn't stay, and on HfO₂ it doesn't stay.", "without the inhibitor": "By r²SCAN+rVV10, on Cu(111) the precursor is taken up by reacting (HfCp(NMe₂)₃ → C₁₁H₂₂HfN₃* + H*, by C–H scission), at about 10^4 s⁻¹. On Cu(111) that holds only if the H that it loses doesn't return, which is unlikely unless it reacts further, as the step is uphill in free energy even with that H gone as H₂. On HfO₂ the precursor is taken up by reacting (O–H* + HfCp(NMe₂)₃ → O–Hf(C₅H₅)(NMe₂)₂* + HNMe₂), at about 10^4 s⁻¹. Its calculated uptake is within tenfold on the two by r²SCAN+rVV10 and optB88-vdW, but at least tenfold faster on HfO₂ by rev-vdW-DF2. It's over 1 s⁻¹ on both by all 3 methods."}}, "run_times": {"about": "Measured hours of all the calculations that this pair draws on, most of which other records share. A card is a GPU.", "programs": ["dft", "dft", "PET-MAD-S 1.6.0", "dft-python", "simple-dftd3 1.7"], "r²SCAN+rVV10": {"core_hours": 1802.6, "card_hours": 0.13}, "rev-vdW-DF2": {"core_hours": 205.04}, "optB88-vdW": {"core_hours": 190.27}, "HSE06-D3(BJ)": {"core_hours": 7.62, "card_hours": 0.1}, "ωB97M-V": {"core_hours": 15.92, "card_hours": 0.22}, "searches, and other runs": {"core_hours": 775.1, "card_hours": 0.24}}}